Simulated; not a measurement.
{"material": "amorphous Si₀.₇Sr₀.₃O₁.₇ on GaN", "family": "amorphous insulators on GaN and silicon carbide", "design": {"channel": "GaN", "host": "Si", "guest": "Sr", "share": 0.3, "nitrogen": 0}, "what": "one periodic stack of amorphous Si₀.₇Sr₀.₃O₁.₇ and GaN(0001), with two interfaces", "formula": "Ga120Sr13H18N120O82Si30", "method": "Quenched from the melt with the learned potential PET-MAD, and partly relaxed in r²SCAN with the channel's inner planes held. The barriers use this stack's line-up, HSE06 edges for the channel, and dielectric-dependent PBE0 edges for the vibrating glass. The channel is two mirrored halves, whose backs are capped with hydrogen and face each other across a gap.", "check_against_measurements": {"summary": "Barriers for holes were compared with 18 photoemission values from three groups, mostly of simple oxides on GaN. A change of insulator within one group's values was 0.63 eV off, against 1.03 eV for predicting no change, but among the metal oxides alone it was hardly better than predicting no change. Barriers for electrons failed the same check (1.6 eV off, no better than no change), and oxynitrides, the interface's own dipole and the other properties are unchecked.", "properties": {"barrier for holes": {"bar": "missed, with an error in a change of 0.63 eV, where 0.5 was allowed and predicting no change gives 1.03", "least_change_taken_as_resolved": "0.65 eV"}}, "failed": {"barrier for electrons": "an error in a change of 1.63 eV, against a bar of 0.50 and 1.60 for predicting no change"}}, "known_limit": "Against 12 measured cases on GaN and SiC, ten of this method's conduction edges were within about 0.8 eV, as often high as low. MgO's was about 3 eV too low, and that of an oxide of Al and Ti 1.5 eV too high. So a change in the barrier for electrons between insulators was no better than predicting none.", "caveats": ["By our own rule, a cell is partly crystallised if its cations' strongest Bragg peak is over half a perfect crystal's. Glassy ones have 0.15 to 0.4 of it, and some lie between.", "The hybrid's gaps of these glasses can miss those of real films by about 2 eV either way. Silica's is 9.9 eV against a measured 8.9 (Afanas'ev and Stesmans, 2000), and MgO's barriers on GaN are 2.3 eV for holes and 0.1 for electrons, against a measured 1.2 and 2.8 (Supardan and colleagues, 2019)."], "against_photoemission": "This very pair wasn't compared. In the check's SiO₂ on GaN, the barrier for holes is within 0.1 eV of the median of 2 series of measurements (whose values span 1.2 eV). This design may miss by another amount.", "quench_ps": 13.8, "partly_crystallised": false, "strongest_bragg_peak_of_the_cations": 0.268, "barriers_ev": {"electrons": 3.313, "holes": 1.457}, "r2scan_gap_at_one_k_point_ev": 2.129, "largest_force_left_ev_angstrom": 0.07, "structure_from_learned_potential": {"lattice_angstrom": [[9.567, 5.524, 0.0], [-9.567, 5.524, 0.0], [0.0, 0.0, 47.958]], "sites_fractional": [["Ga", 0.9998, 0.5026, 0.5759], ["Ga", 0.1643, 0.8339, 0.5847], ["Ga", 0.0026, 0.9992, 0.586], ["Ga", 0.1579, 0.3274, 0.5896], ["Ga", 0.3207, 0.6543, 0.5892], ["Ga", 0.3361, 0.1688, 0.5847], ["Ga", 0.4974, 0.505, 0.5844], ["Ga", 0.6684, 0.8337, 0.5842], ["Ga", 0.4954, 0.9937, 0.5839], ["Ga", 0.6601, 0.3352, 0.5831], ["Ga", 0.8345, 0.6622, 0.5851], ["Ga", 0.8248, 0.1682, 0.5857], ["N", 0.166, 0.6703, 0.5706], ["N", 0.3314, 0.9982, 0.5714], ["N", 0.166, 0.1665, 0.5729], ["N", 0.3229, 0.4925, 0.5727], ["N", 0.4936, 0.8229, 0.5727], ["N", 0.4958, 0.3386, 0.5702], ["N", 0.6704, 0.6664, 0.5714], ["N", 0.8362, 0.0058, 0.5731], ["N", 0.6598, 0.1657, 0.5711], ["N", 0.8302, 0.4967, 0.5696], ["N", 0.9971, 0.8319, 0.5716], ["N", 0.9948, 0.331, 0.5723], ["Ga", 0.1699, 0.6699, 0.53], ["Ga", 0.3333, 0.0003, 0.5309], ["Ga", 0.167, 0.1673, 0.5319], ["Ga", 0.3311, 0.4988, 0.5321], ["Ga", 0.4985, 0.8308, 0.5316], ["Ga", 0.4986, 0.3342, 0.5303], ["Ga", 0.667, 0.6661, 0.5309], ["Ga", 0.8343, 0.0007, 0.5315], ["Ga", 0.6658, 0.1664, 0.5307], ["Ga", 0.8311, 0.4998, 0.5292], ["Ga", 0.9997, 0.8334, 0.531], ["Ga", 0.0001, 0.3305, 0.5306], ["N", 0.0, 0.5, 0.5175], ["N", 0.1667, 0.8333, 0.5175], ["N", 0.0, 0.0, 0.5175], ["N", 0.1667, 0.3333, 0.5175], ["N", 0.3333, 0.6667, 0.5175], ["N", 0.3333, 0.1667, 0.5175], ["N", 0.5, 0.5, 0.5175], ["N", 0.6667, 0.8333, 0.5175], ["N", 0.5, 0.0, 0.5175], ["N", 0.6667, 0.3333, 0.5175], ["N", 0.8333, 0.6667, 0.5175], ["N", 0.8333, 0.1667, 0.5175], ["Ga", 0.0, 0.5, 0.4767], ["Ga", 0.1667, 0.8333, 0.4767], ["Ga", 0.0, 0.0, 0.4767], ["Ga", 0.1667, 0.3333, 0.4767], ["Ga", 0.3333, 0.6667, 0.4767], ["Ga", 0.3333, 0.1667, 0.4767], ["Ga", 0.5, 0.5, 0.4767], ["Ga", 0.6667, 0.8333, 0.4767], ["Ga", 0.5, 0.0, 0.4767], ["Ga", 0.6667, 0.3333, 0.4767], ["Ga", 0.8333, 0.6667, 0.4767], ["Ga", 0.8333, 0.1667, 0.4767], ["N", 0.1667, 0.6667, 0.4634], ["N", 0.3333, 1.0, 0.4634], ["N", 0.1667, 0.1667, 0.4634], ["N", 0.3333, 0.5, 0.4634], ["N", 0.5, 0.8333, 0.4634], ["N", 0.5, 0.3333, 0.4634], ["N", 0.6667, 0.6667, 0.4634], ["N", 0.8333, 1.0, 0.4634], ["N", 0.6667, 0.1667, 0.4634], ["N", 0.8333, 0.5, 0.4634], ["N", 0.0, 0.8333, 0.4634], ["N", 1.0, 0.3333, 0.4634], ["Ga", 0.1667, 0.6667, 0.4226], ["Ga", 0.3333, 1.0, 0.4226], ["Ga", 0.1667, 0.1667, 0.4226], ["Ga", 0.3333, 0.5, 0.4226], ["Ga", 0.5, 0.8333, 0.4226], ["Ga", 0.5, 0.3333, 0.4226], ["Ga", 0.6667, 0.6667, 0.4226], ["Ga", 0.8333, 1.0, 0.4226], ["Ga", 0.6667, 0.1667, 0.4226], ["Ga", 0.8333, 0.5, 0.4226], ["Ga", 0.0, 0.8333, 0.4226], ["Ga", 1.0, 0.3333, 0.4226], ["N", 0.0, 0.5, 0.4092], ["N", 0.1667, 0.8333, 0.4092], ["N", 0.0, 0.0, 0.4092], ["N", 0.1667, 0.3333, 0.4092], ["N", 0.3333, 0.6667, 0.4092], ["N", 0.3333, 0.1667, 0.4092], ["N", 0.5, 0.5, 0.4092], ["N", 0.6667, 0.8333, 0.4092], ["N", 0.5, 0.0, 0.4092], ["N", 0.6667, 0.3333, 0.4092], ["N", 0.8333, 0.6667, 0.4092], ["N", 0.8333, 0.1667, 0.4092], ["Ga", 0.0, 0.5, 0.3684], ["Ga", 0.1667, 0.8333, 0.3684], ["Ga", 0.0, 0.0, 0.3684], ["Ga", 0.1667, 0.3333, 0.3684], ["Ga", 0.3333, 0.6667, 0.3684], ["Ga", 0.3333, 0.1667, 0.3684], ["Ga", 0.5, 0.5, 0.3684], ["Ga", 0.6667, 0.8333, 0.3684], ["Ga", 0.5, 0.0, 0.3684], ["Ga", 0.6667, 0.3333, 0.3684], ["Ga", 0.8333, 0.6667, 0.3684], ["Ga", 0.8333, 0.1667, 0.3684], ["N", 0.1667, 0.6667, 0.3551], ["N", 0.3333, 1.0, 0.3551], ["N", 0.1667, 0.1667, 0.3551], ["N", 0.3333, 0.5, 0.3551], ["N", 0.5, 0.8333, 0.3551], ["N", 0.5, 0.3333, 0.3551], ["N", 0.6667, 0.6667, 0.3551], ["N", 0.8333, 1.0, 0.3551], ["N", 0.6667, 0.1667, 0.3551], ["N", 0.8333, 0.5, 0.3551], ["N", 0.0, 0.8333, 0.3551], ["N", 1.0, 0.3333, 0.3551], ["H", 0.3333, 1.0, 0.3338], ["H", 0.1667, 0.1667, 0.3338], ["H", 0.3333, 0.5, 0.3338], ["H", 0.5, 0.8333, 0.3338], ["H", 0.6667, 0.6667, 0.3338], ["H", 0.6667, 0.1667, 0.3338], ["H", 0.8333, 0.5, 0.3338], ["H", 0.0, 0.8333, 0.3338], ["H", 1.0, 0.3333, 0.3338], ["Ga", 0.0014, 0.4996, 0.0016], ["Ga", 0.1679, 0.8395, 0.0007], ["Ga", 0.9948, 0.002, 0.9987], ["Ga", 0.1667, 0.3319, 0.9995], ["Ga", 0.3355, 0.6664, 0.0008], ["Ga", 0.3406, 0.1742, 0.0001], ["Ga", 0.5039, 0.5018, 0.9999], ["Ga", 0.6656, 0.8327, 0.0038], ["Ga", 0.4963, 0.9973, 0.0001], ["Ga", 0.6721, 0.3371, 0.0027], ["Ga", 0.8396, 0.6727, 0.997], ["Ga", 0.8315, 0.165, 0.0002], ["N", 0.1689, 0.6726, 0.0128], ["N", 0.3323, 0.0035, 0.0134], ["N", 0.1672, 0.1655, 0.0118], ["N", 0.3358, 0.4987, 0.0136], ["N", 0.497, 0.8325, 0.0145], ["N", 0.5046, 0.3379, 0.015], ["N", 0.6721, 0.6664, 0.013], ["N", 0.833, 0.0018, 0.0152], ["N", 0.6639, 0.1644, 0.0131], ["N", 0.8392, 0.5077, 0.0133], ["N", 0.002, 0.8384, 0.0124], ["N", 0.9985, 0.3304, 0.014], ["Ga", 0.1673, 0.6678, 0.0541], ["Ga", 0.3333, 0.0008, 0.0542], ["Ga", 0.1665, 0.1663, 0.0533], ["Ga", 0.3339, 0.4994, 0.0541], ["Ga", 0.4992, 0.8332, 0.0547], ["Ga", 0.5002, 0.3341, 0.0548], ["Ga", 0.6677, 0.6656, 0.0539], ["Ga", 0.8342, 0.001, 0.0549], ["Ga", 0.6665, 0.1658, 0.0541], ["Ga", 0.8345, 0.5021, 0.0541], ["Ga", 0.9997, 0.834, 0.0536], ["Ga", 0.9997, 0.3322, 0.0543], ["N", 0.0, 0.5, 0.0675], ["N", 0.1667, 0.8333, 0.0675], ["N", 0.0, 0.0, 0.0675], ["N", 0.1667, 0.3333, 0.0675], ["N", 0.3333, 0.6667, 0.0675], ["N", 0.3333, 0.1667, 0.0675], ["N", 0.5, 0.5, 0.0675], ["N", 0.6667, 0.8333, 0.0675], ["N", 0.5, 0.0, 0.0675], ["N", 0.6667, 0.3333, 0.0675], ["N", 0.8333, 0.6667, 0.0675], ["N", 0.8333, 0.1667, 0.0675], ["Ga", 0.0, 0.5, 0.1083], ["Ga", 0.1667, 0.8333, 0.1083], ["Ga", 0.0, 0.0, 0.1083], ["Ga", 0.1667, 0.3333, 0.1083], ["Ga", 0.3333, 0.6667, 0.1083], ["Ga", 0.3333, 0.1667, 0.1083], ["Ga", 0.5, 0.5, 0.1083], ["Ga", 0.6667, 0.8333, 0.1083], ["Ga", 0.5, 0.0, 0.1083], ["Ga", 0.6667, 0.3333, 0.1083], ["Ga", 0.8333, 0.6667, 0.1083], ["Ga", 0.8333, 0.1667, 0.1083], ["N", 0.1667, 0.6667, 0.1217], ["N", 0.3333, 1.0, 0.1217], ["N", 0.1667, 0.1667, 0.1217], ["N", 0.3333, 0.5, 0.1217], ["N", 0.5, 0.8333, 0.1217], ["N", 0.5, 0.3333, 0.1217], ["N", 0.6667, 0.6667, 0.1217], ["N", 0.8333, 1.0, 0.1217], ["N", 0.6667, 0.1667, 0.1217], ["N", 0.8333, 0.5, 0.1217], ["N", 0.0, 0.8333, 0.1217], ["N", 1.0, 0.3333, 0.1217], ["Ga", 0.1667, 0.6667, 0.1625], ["Ga", 0.3333, 1.0, 0.1625], ["Ga", 0.1667, 0.1667, 0.1625], ["Ga", 0.3333, 0.5, 0.1625], ["Ga", 0.5, 0.8333, 0.1625], ["Ga", 0.5, 0.3333, 0.1625], ["Ga", 0.6667, 0.6667, 0.1625], ["Ga", 0.8333, 1.0, 0.1625], ["Ga", 0.6667, 0.1667, 0.1625], ["Ga", 0.8333, 0.5, 0.1625], ["Ga", 0.0, 0.8333, 0.1625], ["Ga", 1.0, 0.3333, 0.1625], ["N", 0.0, 0.5, 0.1758], ["N", 0.1667, 0.8333, 0.1758], ["N", 0.0, 0.0, 0.1758], ["N", 0.1667, 0.3333, 0.1758], ["N", 0.3333, 0.6667, 0.1758], ["N", 0.3333, 0.1667, 0.1758], ["N", 0.5, 0.5, 0.1758], ["N", 0.6667, 0.8333, 0.1758], ["N", 0.5, 0.0, 0.1758], ["N", 0.6667, 0.3333, 0.1758], ["N", 0.8333, 0.6667, 0.1758], ["N", 0.8333, 0.1667, 0.1758], ["Ga", 0.0, 0.5, 0.2166], ["Ga", 0.1667, 0.8333, 0.2166], ["Ga", 0.0, 0.0, 0.2166], ["Ga", 0.1667, 0.3333, 0.2166], ["Ga", 0.3333, 0.6667, 0.2166], ["Ga", 0.3333, 0.1667, 0.2166], ["Ga", 0.5, 0.5, 0.2166], ["Ga", 0.6667, 0.8333, 0.2166], ["Ga", 0.5, 0.0, 0.2166], ["Ga", 0.6667, 0.3333, 0.2166], ["Ga", 0.8333, 0.6667, 0.2166], ["Ga", 0.8333, 0.1667, 0.2166], ["N", 0.1667, 0.6667, 0.23], ["N", 0.3333, 1.0, 0.23], ["N", 0.1667, 0.1667, 0.23], ["N", 0.3333, 0.5, 0.23], ["N", 0.5, 0.8333, 0.23], ["N", 0.5, 0.3333, 0.23], ["N", 0.6667, 0.6667, 0.23], ["N", 0.8333, 1.0, 0.23], ["N", 0.6667, 0.1667, 0.23], ["N", 0.8333, 0.5, 0.23], ["N", 0.0, 0.8333, 0.23], ["N", 1.0, 0.3333, 0.23], ["H", 0.3333, 1.0, 0.2512], ["H", 0.1667, 0.1667, 0.2512], ["H", 0.3333, 0.5, 0.2512], ["H", 0.5, 0.8333, 0.2512], ["H", 0.6667, 0.6667, 0.2512], ["H", 0.6667, 0.1667, 0.2512], ["H", 0.8333, 0.5, 0.2512], ["H", 0.0, 0.8333, 0.2512], ["H", 1.0, 0.3333, 0.2512], ["O", 0.2515, 0.6172, 0.6242], ["O", 0.2522, 0.6409, 0.736], ["O", 0.9441, 0.4279, 0.8756], ["O", 0.6498, 0.89, 0.8716], ["O", 0.1109, 0.5461, 0.7819], ["Si", 0.5164, 0.2766, 0.6397], ["O", 0.1734, 0.1868, 0.6932], ["O", 0.7922, 0.1816, 0.6241], ["O", 0.1612, 0.6015, 0.6827], ["O", 0.8049, 0.1287, 0.9619], ["O", 0.155, 0.5164, 0.9192], ["Si", 0.0731, 0.5356, 0.8567], ["O", 0.3773, 0.1789, 0.6216], ["O", 0.1624, 0.35, 0.9615], ["Si", 0.8959, 0.8711, 0.8225], ["O", 0.3469, 0.8003, 0.7793], ["Sr", 0.9295, 0.0845, 0.6583], ["Si", 0.147, 0.2609, 0.7206], ["Si", 0.7972, 0.9808, 0.953], ["O", 0.9203, 0.8357, 0.8548], ["Si", 0.2275, 0.0655, 0.6981], ["O", 0.9714, 0.7939, 0.6631], ["O", 0.2833, 0.2208, 0.9068], ["O", 0.0242, 0.4878, 0.9641], ["O", 0.7256, 0.0684, 0.8301], ["O", 0.9926, 0.4469, 0.7234], ["O", 0.8567, 0.5207, 0.783], ["O", 0.8398, 0.5284, 0.6742], ["Si", 0.4901, 0.8046, 0.7896], ["Sr", 0.308, 0.4274, 0.6568], ["O", 0.9084, 0.7603, 0.802], ["O", 0.706, 0.8348, 0.6217], ["Sr", 0.5908, 0.6844, 0.7358], ["Si", 0.162, 0.6607, 0.9081], ["O", 0.1121, 0.958, 0.7192], ["O", 0.8864, 0.7096, 0.9591], ["Si", 0.0088, 0.7832, 0.9366], ["O", 0.4454, 0.5421, 0.8323], ["O", 0.4963, 0.565, 0.621], ["Si", 0.6051, 0.8714, 0.6853], ["O", 0.1659, 0.6787, 0.8752], ["O", 0.9259, 0.0419, 0.8831], ["O", 0.7947, 0.6793, 0.7513], ["Si", 0.9969, 0.9443, 0.8802], ["Sr", 0.5037, 0.6887, 0.9247], ["O", 0.5297, 0.4912, 0.9611], ["O", 0.6807, 0.3586, 0.9646], ["O", 0.9981, 0.8734, 0.9105], ["O", 0.3971, 0.2116, 0.9635], ["Sr", 0.9701, 0.7111, 0.7161], ["Si", 0.9665, 0.4882, 0.7996], ["Si", 0.8389, 0.6397, 0.653], ["Si", 0.7706, 0.0176, 0.8908], ["Si", 0.8937, 0.2781, 0.7142], ["O", 0.7339, 0.8374, 0.8224], ["Si", 0.6428, 0.0957, 0.641], ["O", 0.4963, 0.4183, 0.7366], ["O", 0.4971, 0.8268, 0.8231], ["O", 0.1097, 0.2984, 0.6264], ["Si", 0.3906, 0.3038, 0.7585], ["O", 0.2219, 0.2417, 0.7476], ["O", 0.7428, 0.9382, 0.921], ["Si", 0.1549, 0.5324, 0.7121], ["O", 0.7275, 0.8618, 0.7001], ["O", 0.2622, 0.3131, 0.8549], ["Si", 0.6074, 0.6965, 0.6397], ["O", 0.7382, 0.2148, 0.7255], ["O", 0.168, 0.8744, 0.9547], ["O", 0.3854, 0.1221, 0.7067], ["Si", 0.4185, 0.1981, 0.9065], ["Si", 0.0953, 0.9093, 0.6426], ["Si", 0.326, 0.4847, 0.8569], ["O", 0.121, 0.7682, 0.7564], ["O", 0.21, 0.0026, 0.666], ["Si", 0.6509, 0.9073, 0.8377], ["O", 0.6131, 0.9193, 0.7705], ["Sr", 0.3255, 0.8095, 0.6571], ["O", 0.0255, 0.6601, 0.9213], ["O", 0.3126, 0.6266, 0.9631], ["O", 0.6636, 0.8414, 0.9662], ["Sr", 0.142, 0.987, 0.7718], ["O", 0.7551, 0.1521, 0.8925], ["O", 0.6743, 0.0096, 0.6645], ["O", 0.9212, 0.2738, 0.6813], ["O", 0.1896, 0.4948, 0.8469], ["O", 0.0107, 0.5729, 0.8293], ["O", 0.3861, 0.3811, 0.7876], ["Sr", 0.988, 0.4483, 0.6463], ["O", 0.152, 0.0405, 0.8674], ["Sr", 0.6101, 0.3398, 0.7027], ["O", 0.0305, 0.9871, 0.6244], ["Sr", 0.4929, 0.0248, 0.7401], ["O", 0.5839, 0.1876, 0.6563], ["Si", 0.4892, 0.531, 0.8013], ["O", 0.5563, 0.3303, 0.9197], ["O", 0.7, 0.6501, 0.6578], ["Si", 0.3294, 0.9232, 0.9403], ["O", 0.9836, 0.2058, 0.7292], ["O", 0.5188, 0.7321, 0.6627], ["O", 0.3038, 0.7902, 0.9212], ["O", 0.168, 0.8436, 0.6234], ["O", 0.48, 0.8664, 0.7025], ["Si", 0.1662, 0.4918, 0.9526], ["Si", 0.7996, 0.6295, 0.7826], ["O", 0.8888, 0.3255, 0.8056], ["Sr", 0.8474, 0.348, 0.9245], ["O", 0.3949, 0.554, 0.8857], ["Si", 0.538, 0.3516, 0.9533], ["O", 0.6471, 0.5582, 0.7981], ["O", 0.4832, 0.3573, 0.6632], ["O", 0.5151, 0.9831, 0.6219], ["O", 0.9944, 0.0191, 0.808], ["O", 0.6488, 0.3727, 0.6195], ["O", 0.4283, 0.2028, 0.8719], ["O", 0.3955, 0.1643, 0.7655], ["O", 0.3851, 0.0493, 0.9184], ["O", 0.4387, 0.948, 0.964], ["Si", 0.2725, 0.1988, 0.8725], ["O", 0.215, 0.4222, 0.709], ["Si", 0.2008, 0.6876, 0.7642], ["Sr", 0.743, 0.2696, 0.8484], ["Sr", 0.8523, 0.1142, 0.7865], ["O", 0.8767, 0.6321, 0.6207], ["O", 0.4782, 0.6519, 0.7827], ["O", 0.9446, 0.9916, 0.9617]]}, "structure_after_r2scan": {"lattice_angstrom": [[9.567, 5.524, 0.0], [-9.567, 5.524, 0.0], [0.0, 0.0, 47.958]], "sites_fractional": [["Ga", 0.0001, 0.5027, 0.5766], ["Ga", 0.1646, 0.833, 0.5846], ["Ga", 0.0033, 0.9985, 0.5866], ["Ga", 0.1585, 0.3269, 0.5894], ["Ga", 0.3214, 0.6539, 0.5883], ["Ga", 0.3365, 0.1679, 0.5849], ["Ga", 0.4974, 0.5036, 0.5845], ["Ga", 0.6684, 0.8319, 0.5848], ["Ga", 0.4955, 0.9927, 0.5838], ["Ga", 0.66, 0.3342, 0.5835], ["Ga", 0.8347, 0.6613, 0.5851], ["Ga", 0.8247, 0.1667, 0.5861], ["N", 0.1661, 0.6699, 0.5704], ["N", 0.3318, 0.9978, 0.5714], ["N", 0.1662, 0.1651, 0.5729], ["N", 0.3242, 0.492, 0.5724], ["N", 0.4952, 0.8229, 0.5726], ["N", 0.4961, 0.3375, 0.5703], ["N", 0.6703, 0.6655, 0.5716], ["N", 0.8361, 0.0041, 0.5735], ["N", 0.6601, 0.165, 0.5713], ["N", 0.8297, 0.4957, 0.5698], ["N", 0.9973, 0.8315, 0.5717], ["N", 0.9942, 0.3305, 0.5724], ["Ga", 0.1696, 0.6697, 0.53], ["Ga", 0.3334, 0.0003, 0.5309], ["Ga", 0.167, 0.167, 0.5321], ["Ga", 0.3314, 0.4986, 0.532], ["Ga", 0.4988, 0.8308, 0.5317], ["Ga", 0.4987, 0.3341, 0.5305], ["Ga", 0.667, 0.6661, 0.531], ["Ga", 0.8344, 0.0006, 0.5318], ["Ga", 0.6658, 0.1665, 0.5309], ["Ga", 0.8311, 0.4996, 0.5295], ["Ga", 0.9997, 0.8335, 0.5312], ["Ga", 0.9999, 0.3306, 0.5308], ["N", 0.0, 0.5, 0.5175], ["N", 0.1667, 0.8333, 0.5175], ["N", 0.0, 0.0, 0.5175], ["N", 0.1667, 0.3333, 0.5175], ["N", 0.3333, 0.6667, 0.5175], ["N", 0.3333, 0.1667, 0.5175], ["N", 0.5, 0.5, 0.5175], ["N", 0.6667, 0.8333, 0.5175], ["N", 0.5, 0.0, 0.5175], ["N", 0.6667, 0.3333, 0.5175], ["N", 0.8333, 0.6667, 0.5175], ["N", 0.8333, 0.1667, 0.5175], ["Ga", 0.0, 0.5, 0.4767], ["Ga", 0.1667, 0.8333, 0.4767], ["Ga", 0.0, 0.0, 0.4767], ["Ga", 0.1667, 0.3333, 0.4767], ["Ga", 0.3333, 0.6667, 0.4767], ["Ga", 0.3333, 0.1667, 0.4767], ["Ga", 0.5, 0.5, 0.4767], ["Ga", 0.6667, 0.8333, 0.4767], ["Ga", 0.5, 0.0, 0.4767], ["Ga", 0.6667, 0.3333, 0.4767], ["Ga", 0.8333, 0.6667, 0.4767], ["Ga", 0.8333, 0.1667, 0.4767], ["N", 0.1667, 0.6667, 0.4634], ["N", 0.3333, 1.0, 0.4634], ["N", 0.1667, 0.1667, 0.4634], ["N", 0.3333, 0.5, 0.4634], ["N", 0.5, 0.8333, 0.4634], ["N", 0.5, 0.3333, 0.4634], ["N", 0.6667, 0.6667, 0.4634], ["N", 0.8333, 1.0, 0.4634], ["N", 0.6667, 0.1667, 0.4634], ["N", 0.8333, 0.5, 0.4634], ["N", 0.0, 0.8333, 0.4634], ["N", 1.0, 0.3333, 0.4634], ["Ga", 0.1667, 0.6667, 0.4226], ["Ga", 0.3333, 1.0, 0.4226], ["Ga", 0.1667, 0.1667, 0.4226], ["Ga", 0.3333, 0.5, 0.4226], ["Ga", 0.5, 0.8333, 0.4226], ["Ga", 0.5, 0.3333, 0.4226], ["Ga", 0.6667, 0.6667, 0.4226], ["Ga", 0.8333, 1.0, 0.4226], ["Ga", 0.6667, 0.1667, 0.4226], ["Ga", 0.8333, 0.5, 0.4226], ["Ga", 0.0, 0.8333, 0.4226], ["Ga", 1.0, 0.3333, 0.4226], ["N", 0.0, 0.5, 0.4092], ["N", 0.1667, 0.8333, 0.4092], ["N", 0.0, 0.0, 0.4092], ["N", 0.1667, 0.3333, 0.4092], ["N", 0.3333, 0.6667, 0.4092], ["N", 0.3333, 0.1667, 0.4092], ["N", 0.5, 0.5, 0.4092], ["N", 0.6667, 0.8333, 0.4092], ["N", 0.5, 0.0, 0.4092], ["N", 0.6667, 0.3333, 0.4092], ["N", 0.8333, 0.6667, 0.4092], ["N", 0.8333, 0.1667, 0.4092], ["Ga", 0.0, 0.5, 0.3684], ["Ga", 0.1667, 0.8333, 0.3684], ["Ga", 0.0, 0.0, 0.3684], ["Ga", 0.1667, 0.3333, 0.3684], ["Ga", 0.3333, 0.6667, 0.3684], ["Ga", 0.3333, 0.1667, 0.3684], ["Ga", 0.5, 0.5, 0.3684], ["Ga", 0.6667, 0.8333, 0.3684], ["Ga", 0.5, 0.0, 0.3684], ["Ga", 0.6667, 0.3333, 0.3684], ["Ga", 0.8333, 0.6667, 0.3684], ["Ga", 0.8333, 0.1667, 0.3684], ["N", 0.1667, 0.6667, 0.3551], ["N", 0.3333, 1.0, 0.3551], ["N", 0.1667, 0.1667, 0.3551], ["N", 0.3333, 0.5, 0.3551], ["N", 0.5, 0.8333, 0.3551], ["N", 0.5, 0.3333, 0.3551], ["N", 0.6667, 0.6667, 0.3551], ["N", 0.8333, 1.0, 0.3551], ["N", 0.6667, 0.1667, 0.3551], ["N", 0.8333, 0.5, 0.3551], ["N", 0.0, 0.8333, 0.3551], ["N", 1.0, 0.3333, 0.3551], ["H", 0.3333, 1.0, 0.3338], ["H", 0.1667, 0.1667, 0.3338], ["H", 0.3333, 0.5, 0.3338], ["H", 0.5, 0.8333, 0.3338], ["H", 0.6667, 0.6667, 0.3338], ["H", 0.6667, 0.1667, 0.3338], ["H", 0.8333, 0.5, 0.3338], ["H", 0.0, 0.8333, 0.3338], ["H", 1.0, 0.3333, 0.3338], ["Ga", 0.003, 0.5003, 0.0011], ["Ga", 0.1697, 0.8401, 0.0006], ["Ga", 0.9974, 0.0031, 0.9988], ["Ga", 0.1687, 0.3338, 0.9992], ["Ga", 0.3372, 0.6675, 0.0005], ["Ga", 0.3422, 0.1753, 0.9999], ["Ga", 0.506, 0.5029, 0.9999], ["Ga", 0.6674, 0.8336, 0.0034], ["Ga", 0.4973, 0.9973, 0.9998], ["Ga", 0.6736, 0.3376, 0.0024], ["Ga", 0.8421, 0.6736, 0.9968], ["Ga", 0.8332, 0.1655, 0.9998], ["N", 0.1704, 0.673, 0.0128], ["N", 0.3341, 0.0044, 0.0132], ["N", 0.1693, 0.1675, 0.0117], ["N", 0.3378, 0.5002, 0.0135], ["N", 0.4989, 0.8332, 0.0143], ["N", 0.5064, 0.3388, 0.015], ["N", 0.6745, 0.6678, 0.0129], ["N", 0.8348, 0.0027, 0.0151], ["N", 0.6655, 0.1647, 0.0128], ["N", 0.8409, 0.5082, 0.0131], ["N", 0.004, 0.8392, 0.0124], ["N", 0.0, 0.3313, 0.0137], ["Ga", 0.1674, 0.6678, 0.054], ["Ga", 0.3334, 0.0009, 0.0541], ["Ga", 0.1668, 0.1667, 0.0532], ["Ga", 0.3341, 0.4995, 0.0539], ["Ga", 0.4994, 0.8332, 0.0546], ["Ga", 0.5005, 0.3343, 0.0547], ["Ga", 0.668, 0.6658, 0.0538], ["Ga", 0.8342, 0.0011, 0.0547], ["Ga", 0.6666, 0.1658, 0.0539], ["Ga", 0.8347, 0.5023, 0.0539], ["Ga", 0.9999, 0.8341, 0.0536], ["Ga", 0.9998, 0.3323, 0.0541], ["N", 0.0, 0.5, 0.0675], ["N", 0.1667, 0.8333, 0.0675], ["N", 0.0, 0.0, 0.0675], ["N", 0.1667, 0.3333, 0.0675], ["N", 0.3333, 0.6667, 0.0675], ["N", 0.3333, 0.1667, 0.0675], ["N", 0.5, 0.5, 0.0675], ["N", 0.6667, 0.8333, 0.0675], ["N", 0.5, 0.0, 0.0675], ["N", 0.6667, 0.3333, 0.0675], ["N", 0.8333, 0.6667, 0.0675], ["N", 0.8333, 0.1667, 0.0675], ["Ga", 0.0, 0.5, 0.1083], ["Ga", 0.1667, 0.8333, 0.1083], ["Ga", 0.0, 0.0, 0.1083], ["Ga", 0.1667, 0.3333, 0.1083], ["Ga", 0.3333, 0.6667, 0.1083], ["Ga", 0.3333, 0.1667, 0.1083], ["Ga", 0.5, 0.5, 0.1083], ["Ga", 0.6667, 0.8333, 0.1083], ["Ga", 0.5, 0.0, 0.1083], ["Ga", 0.6667, 0.3333, 0.1083], ["Ga", 0.8333, 0.6667, 0.1083], ["Ga", 0.8333, 0.1667, 0.1083], ["N", 0.1667, 0.6667, 0.1217], ["N", 0.3333, 1.0, 0.1217], ["N", 0.1667, 0.1667, 0.1217], ["N", 0.3333, 0.5, 0.1217], ["N", 0.5, 0.8333, 0.1217], ["N", 0.5, 0.3333, 0.1217], ["N", 0.6667, 0.6667, 0.1217], ["N", 0.8333, 1.0, 0.1217], ["N", 0.6667, 0.1667, 0.1217], ["N", 0.8333, 0.5, 0.1217], ["N", 0.0, 0.8333, 0.1217], ["N", 1.0, 0.3333, 0.1217], ["Ga", 0.1667, 0.6667, 0.1625], ["Ga", 0.3333, 1.0, 0.1625], ["Ga", 0.1667, 0.1667, 0.1625], ["Ga", 0.3333, 0.5, 0.1625], ["Ga", 0.5, 0.8333, 0.1625], ["Ga", 0.5, 0.3333, 0.1625], ["Ga", 0.6667, 0.6667, 0.1625], ["Ga", 0.8333, 1.0, 0.1625], ["Ga", 0.6667, 0.1667, 0.1625], ["Ga", 0.8333, 0.5, 0.1625], ["Ga", 0.0, 0.8333, 0.1625], ["Ga", 1.0, 0.3333, 0.1625], ["N", 0.0, 0.5, 0.1758], ["N", 0.1667, 0.8333, 0.1758], ["N", 0.0, 0.0, 0.1758], ["N", 0.1667, 0.3333, 0.1758], ["N", 0.3333, 0.6667, 0.1758], ["N", 0.3333, 0.1667, 0.1758], ["N", 0.5, 0.5, 0.1758], ["N", 0.6667, 0.8333, 0.1758], ["N", 0.5, 0.0, 0.1758], ["N", 0.6667, 0.3333, 0.1758], ["N", 0.8333, 0.6667, 0.1758], ["N", 0.8333, 0.1667, 0.1758], ["Ga", 0.0, 0.5, 0.2166], ["Ga", 0.1667, 0.8333, 0.2166], ["Ga", 0.0, 0.0, 0.2166], ["Ga", 0.1667, 0.3333, 0.2166], ["Ga", 0.3333, 0.6667, 0.2166], ["Ga", 0.3333, 0.1667, 0.2166], ["Ga", 0.5, 0.5, 0.2166], ["Ga", 0.6667, 0.8333, 0.2166], ["Ga", 0.5, 0.0, 0.2166], ["Ga", 0.6667, 0.3333, 0.2166], ["Ga", 0.8333, 0.6667, 0.2166], ["Ga", 0.8333, 0.1667, 0.2166], ["N", 0.1667, 0.6667, 0.23], ["N", 0.3333, 1.0, 0.23], ["N", 0.1667, 0.1667, 0.23], ["N", 0.3333, 0.5, 0.23], ["N", 0.5, 0.8333, 0.23], ["N", 0.5, 0.3333, 0.23], ["N", 0.6667, 0.6667, 0.23], ["N", 0.8333, 1.0, 0.23], ["N", 0.6667, 0.1667, 0.23], ["N", 0.8333, 0.5, 0.23], ["N", 0.0, 0.8333, 0.23], ["N", 1.0, 0.3333, 0.23], ["H", 0.3333, 1.0, 0.2512], ["H", 0.1667, 0.1667, 0.2512], ["H", 0.3333, 0.5, 0.2512], ["H", 0.5, 0.8333, 0.2512], ["H", 0.6667, 0.6667, 0.2512], ["H", 0.6667, 0.1667, 0.2512], ["H", 0.8333, 0.5, 0.2512], ["H", 0.0, 0.8333, 0.2512], ["H", 1.0, 0.3333, 0.2512], ["O", 0.2529, 0.6142, 0.6232], ["O", 0.25, 0.6382, 0.7345], ["O", 0.9491, 0.4235, 0.8746], ["O", 0.649, 0.8805, 0.8722], ["O", 0.1105, 0.5289, 0.7804], ["Si", 0.5147, 0.273, 0.6403], ["O", 0.1662, 0.1705, 0.6949], ["O", 0.7887, 0.1764, 0.6244], ["O", 0.1724, 0.5758, 0.6807], ["O", 0.8113, 0.1307, 0.9614], ["O", 0.1582, 0.5174, 0.9186], ["Si", 0.0765, 0.531, 0.8554], ["O", 0.3752, 0.178, 0.6219], ["O", 0.1666, 0.3535, 0.9612], ["Si", 0.894, 0.8535, 0.8227], ["O", 0.3464, 0.7846, 0.7794], ["Sr", 0.9155, 0.0523, 0.6625], ["Si", 0.1459, 0.2473, 0.7225], ["Si", 0.8039, 0.9826, 0.9527], ["O", 0.9254, 0.8229, 0.8548], ["Si", 0.226, 0.0534, 0.699], ["O", 0.9737, 0.7891, 0.6633], ["O", 0.2802, 0.2149, 0.907], ["O", 0.0273, 0.4899, 0.9636], ["O", 0.7298, 0.054, 0.83], ["O", 0.9952, 0.4387, 0.7222], ["O", 0.8561, 0.5055, 0.7816], ["O", 0.8447, 0.5227, 0.6738], ["Si", 0.4901, 0.7903, 0.7897], ["Sr", 0.3034, 0.4201, 0.6573], ["O", 0.9039, 0.7411, 0.8023], ["O", 0.7031, 0.8276, 0.6224], ["Sr", 0.5905, 0.6733, 0.7355], ["Si", 0.1649, 0.6603, 0.9068], ["O", 0.112, 0.9402, 0.7195], ["O", 0.8928, 0.7088, 0.9591], ["Si", 0.0129, 0.7826, 0.9361], ["O", 0.4505, 0.5321, 0.8327], ["O", 0.4963, 0.5567, 0.6217], ["Si", 0.601, 0.864, 0.6856], ["O", 0.167, 0.6755, 0.8738], ["O", 0.9264, 0.0338, 0.8806], ["O", 0.7927, 0.6668, 0.7511], ["Si", 0.9996, 0.9376, 0.8793], ["Sr", 0.507, 0.6937, 0.9231], ["O", 0.5327, 0.4925, 0.9614], ["O", 0.6817, 0.3575, 0.9642], ["O", 0.9996, 0.8723, 0.9103], ["O", 0.3988, 0.2128, 0.9634], ["Sr", 0.9691, 0.6939, 0.7171], ["Si", 0.9667, 0.4743, 0.7984], ["Si", 0.842, 0.6345, 0.6531], ["Si", 0.7746, 0.0124, 0.8899], ["Si", 0.8947, 0.2678, 0.7148], ["O", 0.7317, 0.8181, 0.8238], ["Si", 0.6392, 0.0899, 0.641], ["O", 0.4933, 0.4059, 0.7378], ["O", 0.4978, 0.8137, 0.8232], ["O", 0.1103, 0.298, 0.626], ["Si", 0.3894, 0.2899, 0.7597], ["O", 0.2194, 0.2226, 0.7491], ["O", 0.7541, 0.94, 0.9206], ["Si", 0.159, 0.5194, 0.7117], ["O", 0.7293, 0.862, 0.6998], ["O", 0.2587, 0.3081, 0.8554], ["Si", 0.6068, 0.6881, 0.6403], ["O", 0.7396, 0.2086, 0.7259], ["O", 0.1721, 0.8741, 0.9538], ["O", 0.3842, 0.1136, 0.7078], ["Si", 0.4191, 0.1985, 0.9067], ["Si", 0.0975, 0.906, 0.6428], ["Si", 0.3278, 0.4804, 0.8566], ["O", 0.1166, 0.7539, 0.758], ["O", 0.2121, 0.997, 0.6664], ["Si", 0.6515, 0.8933, 0.8379], ["O", 0.6139, 0.9048, 0.7707], ["Sr", 0.3227, 0.7975, 0.6566], ["O", 0.0294, 0.6609, 0.9201], ["O", 0.3152, 0.6303, 0.9626], ["O", 0.6685, 0.8445, 0.9658], ["Sr", 0.1442, 0.9734, 0.7725], ["O", 0.7596, 0.1471, 0.8916], ["O", 0.6665, 0.0005, 0.6645], ["O", 0.9221, 0.2554, 0.6823], ["O", 0.1947, 0.4935, 0.8455], ["O", 0.0121, 0.5632, 0.8275], ["O", 0.3819, 0.3663, 0.7887], ["Sr", 0.985, 0.4277, 0.6465], ["O", 0.1552, 0.0355, 0.867], ["Sr", 0.6075, 0.3299, 0.7031], ["O", 0.0304, 0.9834, 0.6251], ["Sr", 0.4956, 0.0171, 0.7409], ["O", 0.5812, 0.1822, 0.6565], ["Si", 0.4886, 0.5171, 0.8014], ["O", 0.5554, 0.3331, 0.9196], ["O", 0.7034, 0.6461, 0.6584], ["Si", 0.3329, 0.9223, 0.9397], ["O", 0.9831, 0.1974, 0.7311], ["O", 0.5182, 0.7227, 0.6636], ["O", 0.307, 0.7918, 0.9196], ["O", 0.1699, 0.8417, 0.6232], ["O", 0.4766, 0.8576, 0.703], ["Si", 0.1697, 0.4948, 0.9521], ["Si", 0.7977, 0.6137, 0.7821], ["O", 0.89, 0.3121, 0.8048], ["Sr", 0.8532, 0.3453, 0.9236], ["O", 0.3943, 0.5525, 0.8852], ["Si", 0.5399, 0.3529, 0.9532], ["O", 0.6449, 0.5411, 0.7973], ["O", 0.4828, 0.353, 0.6641], ["O", 0.5117, 0.9788, 0.6217], ["O", 0.9911, 0.0006, 0.8078], ["O", 0.6472, 0.3683, 0.62], ["O", 0.4289, 0.2028, 0.8722], ["O", 0.399, 0.1532, 0.7669], ["O", 0.392, 0.0513, 0.9184], ["O", 0.4402, 0.9451, 0.9637], ["Si", 0.272, 0.1949, 0.8727], ["O", 0.2202, 0.4101, 0.7121], ["Si", 0.1999, 0.6752, 0.764], ["Sr", 0.7483, 0.2587, 0.8475], ["Sr", 0.8563, 0.1002, 0.7862], ["O", 0.877, 0.6291, 0.6205], ["O", 0.478, 0.6377, 0.7826], ["O", 0.9503, 0.9927, 0.9618]]}, "definitions": "The barrier for holes is the channel's valence edge less the insulator's, and that for electrons is the insulator's conduction edge less the channel's. By our own rule, the glass's valence edge passes over one filled level for every 20 anions, which in oxides usually puts it 0.2 to 0.7 eV under the highest, and with nitrogen can put it further. Its conduction edge passes over up to as many empty levels that are spread over fewer than ten atoms.", "run_times": ["r²SCAN and HSE06 on the channel's crystal (4 atoms): 11 s on 16 vCPUs (Intel Xeon).", "melt, quench and vibrations of the glass with PET-MAD, 6 runs (108 atoms): 1,005 to 2,732 s each on 4 vCPUs (AMD EPYC, Intel Xeon).", "r²SCAN relaxation of the glass in the DFT code, 6 runs (108 atoms): 101 to 425 s each on 16 vCPUs (AMD EPYC, Intel Xeon).", "levels of the glass in the DFT code, once with HSE06 and twice with dielectric-dependent PBE0, 6 runs (108 atoms): 180 to 678 s each on 16 vCPUs (AMD EPYC, Intel Xeon).", "melt and quench of the insulator on the channel with PET-MAD, 10 runs (293 atoms): 996 to 2,122 s each on 16 vCPUs (AMD EPYC, Intel Xeon).", "r²SCAN relaxation of the stack in the DFT code, 10 runs (383 atoms): 360 to 861 s each on 16 vCPUs (AMD EPYC, Intel Xeon)."]}